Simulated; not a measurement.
{"property": "formation energy and charge levels of a defect in a 2D semiconductor or insulator", "host": "monolayer WSi₂N₄ (MoSi₂N₄ type (α₁))", "formula": "WSi2N4", "defect": "Zn on a site of Si", "symbol": "Zn_Si", "series": ["Atoms on a site of Si, in monolayer WSi₂N₄, with what is put in changing", "Monolayers with Zn on the site of a cation, with the host changing"], "method": "Plane-wave PAW DFT in our DFT code, on a free-standing monolayer that repeats only in its plane, with no symmetry and no vibrations. r²SCAN+rVV10 made 64 rough relaxations in a cell of 112 sites at one k-point, from different sites, remade bonds, random moves and net spins, and from the lowest neutral shapes among 120 relaxations in a learned potential. The search had no starts from the learned potential PET-MAD. In 3,051 other cases its starts gave a neutral form over 0.1 eV (4% of a typical gap) below the other first starts' in 1.0%, and such a form of another defect in 2.4%. That test covered only neutral states. r²SCAN+rVV10 relaxed the lowest few at each charge in the main cell of 252 sites at Γ, and HSE06, which has no dispersion here, relaxed the lowest few of those, and each charge's shape at the next. r²SCAN+rVV10 also tried HSE06's lowest. rev-vdW-DF2 relaxed only r²SCAN+rVV10's lowest, or failing that HSE06's. Each of these three functionals has its own lattice, which is held. Forces were brought under 0.025 eV/Å. The charges from −2 to +2 were tried. The screened hybrid is a single point on HSE06's structure. It is r²SCAN with a share of exact exchange that follows the sheet's calculated screening, from 11% at short range to 100% at long range. Spin–orbit coupling is only in the values that name it, which are single points with any moment along the normal. Each listed charge's lowest state in the main cell was tested by our DFT code's search for lower electronic states. A charged cell is corrected to a lone defect by our own form of the dielectric-slab correction (after Komsa and others, Phys. Rev. X 4, 031044), with r²SCAN+rVV10's static polarisabilities and the far atoms' potentials.", "lab_check_and_known_error": "This kind missed its lab check for levels, sites and ionisation energies, and passed it for the type of doping. The levels were measured by tunnelling in Mo and W dichalcogenides on substrates, while these sheets are free, and are themselves uncertain by 0.1 to 0.35 eV. With spin–orbit shifts added, HSE06's one-electron levels missed 21 measured depths by 0.30 eV on average (14% of the gap, against a mark of 10%), mostly by being shallower, and ordered 87% of clearly different pairs rightly. Its charge transition levels missed 12 by 0.29 eV (15%), the screened hybrid's by 0.27 (14%), and both ordered only 55% rightly. HSE06 had the measured type of doping in 24 of 26 cases, and the site, shape or spin in 10 of 14, some of them measured on thicker crystals, and two hosts' ionisation energies missed by 3% on average. Before doubtful measurements were set aside those were 25 of 29, 10 of 15 and, for three hosts, 6%. No formation energy was checked against a measurement. In r²SCAN+rVV10, and mostly in Mo and W dichalcogenides, a cell about twice as large moved formation energies and levels by 0.02 eV on average (under 1% of the mean energy or gap), though a shallow carrier's can move by 0.2. In that functional VASP repeated 49 formation energies to 0.02 eV on average (0.7% of their mean size), and 99 levels to under 0.01 eV (0.3% of the gap). In 59 cases from across this kind, a search with three times the starts found an HSE06 state that was over 0.1 eV lower (4% of a typical gap) at 10 of 195 charges, by up to 0.85 eV, though at none in a Mo or W dichalcogenide.", "definitions": "A defect counts as named while its guests stay near their sites and no other atom leaves its own by most of a bond. Other defects of the same atoms, such as swaps, weren't searched in full. Charge transition levels are thermodynamic, between the lowest shapes and spins found at each charge, and include the weakly screened energy of charging a sheet in vacuum. Of the band gaps, only the screened hybrid's and G₀W₀'s have that energy too, so a level just beyond another method's edge (a negative depth) can be inside a free sheet's gap. The screened hybrid's depths can be a few tenths of an eV too large, as its gap is mostly wider than G₀W₀'s and lacks spin–orbit coupling. A substrate or a dielectric would narrow the gap, and make donors and acceptors shallower. A carrier spreads over the cell if its mean weight on the outer half of the atoms is over 60% of that on all. A charge that is only such a carrier isn't counted, and a method that doesn't hold a charge has no value for its levels. A defect that is positive at mid-gap acts as a donor, and one that is negative as an acceptor, while a neutral one may still be a deep trap. There two charges are given where a level lies within 0.1 eV, and a neutral defect's spread carrier counts as given up. The screening length is 2π times the in-plane polarisability. One-electron levels are Kohn–Sham eigenvalues above that method's valence band, aligned by the far atoms with no charge correction. They're among the ten bands on either side of the last filled one, less those that spread over the cell. Without spin or spin–orbit coupling each holds two electrons. HSE06's solid reservoirs have r²SCAN+rVV10's cells, which are scaled to its own minimum unless they hold layers, chains or molecules. In a limit that is rich in one of the host's elements, the monolayer sets the other's, and no further compound is considered. A method in which the monolayer is unstable against its elements has no such limits. Heights count from the bent sheet, and nearest atoms are in Å from the defect's middle, with z along the normal. Moments are Hirshfeld's. A small v is a vacancy.", "notes": ["Zn_Si(-2) fits the model of its charge poorly, so its correction is less sure.", "At the charge +2, r²SCAN+rVV10 didn't hold a further hole at the defect.", "At the charge +1, r²SCAN+rVV10 didn't hold a further hole at the defect."], "host_values": {"lattice_constants_Å": {"HSE06": [2.889], "r²SCAN+rVV10": [2.892], "rev-vdW-DF2": [2.907]}, "bonds_in_HSE06_Å": {"Si–N": [1.73, 1.74], "W–N": [2.08]}, "band_gap_eV": {"HSE06": 2.64, "screened hybrid": 3.26, "r²SCAN+rVV10": 2.24, "rev-vdW-DF2": 2.08, "r²SCAN+rVV10 with spin–orbit coupling": 2.23, "G₀W₀ from r²SCAN, on HSE06's structure": 3.07}, "valence_band_from_the_vacuum_eV": {"HSE06": -5.48, "screened hybrid": -5.79, "r²SCAN+rVV10": -5.22, "rev-vdW-DF2": -5.35, "r²SCAN+rVV10 with spin–orbit coupling": -5.22}, "static_screening_length_in_r²SCAN+rVV10_Å": 46.8, "formation_energy_eV_per_formula_unit": {"HSE06": -7.08, "r²SCAN+rVV10": -7.95, "rev-vdW-DF2": -7.24}}, "formation_energy_when_neutral_eV": {"caution": "Some of these results are doubtful; see the notes after them.", "from hcp Zn and diamond-structure Si": {"HSE06": 4.11, "r²SCAN+rVV10": 3.6, "rev-vdW-DF2": 3.39}, "notes_on_the_results": {"caution": ["The defect overlaps its images, so this value depends on the cell's size. In r²SCAN+rVV10 it moves by +0.16 eV from Γ to the zone's boundary."]}}, "charge_with_the_Fermi_level_at_mid_gap": {"HSE06": "-1 or -2", "screened hybrid": "-1 or -2", "r²SCAN+rVV10": "-1 or -2", "rev-vdW-DF2": "-1"}, "charges_stable_within_the_gap": {"HSE06": [0, -1, -2], "screened hybrid": [0, -1, -2]}, "charge_transition_levels": [{"transition": "(0/-1)", "caution": "Some of these results are doubtful; see the notes after them.", "from_the_vacuum_eV": {"HSE06": -4.96, "screened hybrid": -4.92, "r²SCAN+rVV10": -4.76, "rev-vdW-DF2": -4.88, "r²SCAN+rVV10 with spin–orbit coupling": -4.75}, "above_the_valence_band_eV": {"HSE06": 0.52, "screened hybrid": 0.87, "r²SCAN+rVV10": 0.46, "rev-vdW-DF2": 0.47, "r²SCAN+rVV10 with spin–orbit coupling": 0.46}, "below_the_conduction_band_eV": {"HSE06": 2.12, "screened hybrid": 2.39, "r²SCAN+rVV10": 1.78, "rev-vdW-DF2": 1.61, "r²SCAN+rVV10 with spin–orbit coupling": 1.76}, "notes_on_the_results": {"caution": ["The defect overlaps its images, so this value depends on the cell's size. In r²SCAN+rVV10 it moves by -0.12 eV from Γ to the zone's boundary."]}}, {"transition": "(-1/-2)", "from_the_vacuum_eV": {"HSE06": -4.18, "screened hybrid": -4.12, "r²SCAN+rVV10": -4.0, "rev-vdW-DF2": -4.12, "r²SCAN+rVV10 with spin–orbit coupling": -4.0}, "above_the_valence_band_eV": {"HSE06": 1.31, "screened hybrid": 1.67, "r²SCAN+rVV10": 1.22, "rev-vdW-DF2": 1.22, "r²SCAN+rVV10 with spin–orbit coupling": 1.22}, "below_the_conduction_band_eV": {"HSE06": 1.33, "screened hybrid": 1.59, "r²SCAN+rVV10": 1.02, "rev-vdW-DF2": 0.85, "r²SCAN+rVV10 with spin–orbit coupling": 1.01}}], "agreement_of_the_methods": "HSE06, r²SCAN+rVV10 and rev-vdW-DF2 agree on the sign of the formation energy from the elements, and span 0.72 eV, or 18% of the largest. HSE06, screened hybrid, r²SCAN+rVV10 and rev-vdW-DF2 agree on its charge at mid-gap, though a level lies close to there. From the vacuum, the 4 functionals' (0/-1) levels span 0.20 eV, or 8% of HSE06's gap. From the vacuum, the 4 functionals' (-1/-2) levels span 0.18 eV, or 7% of HSE06's gap.", "states": [{"charge": 0, "method": "HSE06", "net_spin_μB": 0, "structure": "One Zn lies 0.38 Å outwards from a site of Si, with 4 N at 1.91 (×3) and 2.21 Å.", "Bader_charges_e": ["Zn +1.18"], "one_electron_levels_in_the_gap_eV": {"HSE06": ["0.32: empty, 53% on W, 40% on N, 7% on Si"], "r²SCAN+rVV10 with spin–orbit coupling": ["0.16 (×2): empty"]}, "nearest_atoms": ["Zn 0.00 0.00 3.39", "N 0.00 0.00 1.18", "N 0.00 1.89 3.62", "N -1.64 -0.95 3.62", "N 1.64 -0.95 3.62", "Si -1.43 2.52 3.03", "Si 1.47 -2.50 3.03", "Si 2.90 -0.03 3.03", "Si 1.43 2.52 3.03", "Si -2.89 -0.03 3.03", "Si -1.47 -2.50 3.03"], "next_states_found": [{"higher_by_eV": {"HSE06": 0.38}, "net_spin_μB": 2, "structure": "One Zn lies 0.50 Å outwards from a site of Si, with 3 N at 1.90 Å. From it, that site's other neighbours are 1 N at 2.33 Å."}]}, {"charge": -1, "method": "HSE06", "net_spin_μB": 1, "structure": "One Zn lies 0.32 Å outwards from a site of Si, with 4 N at 1.92 (×3) and 2.13 Å.", "largest_moments_μB": ["N 0.09", "W 0.07", "W 0.07", "W 0.07"], "Bader_charges_e": ["Zn +1.18"], "one_electron_levels_in_the_gap_eV": {"HSE06": ["0.44: down, empty, 51% on W, 41% on N, 6% on Si"], "r²SCAN+rVV10 with spin–orbit coupling": ["0.14: filled", "0.23: empty"]}, "charge_correction_eV": 1.17, "nearest_atoms": ["Zn 0.00 0.00 3.32", "N 0.00 0.00 1.19", "N 0.00 1.90 3.63", "N -1.64 -0.95 3.63", "N 1.64 -0.95 3.63", "Si -1.42 2.52 3.03", "Si 1.47 -2.49 3.03", "Si 2.89 -0.03 3.03", "Si 1.42 2.52 3.03", "Si -2.89 -0.03 3.03", "Si -1.47 -2.49 3.03"]}, {"charge": -2, "method": "HSE06", "net_spin_μB": 0, "structure": "One Zn lies 0.25 Å outwards from a site of Si, with 4 N at 1.94 (×3) and 2.05 Å.", "Bader_charges_e": ["Zn +1.17"], "one_electron_levels_in_the_gap_eV": {"HSE06": ["0.23: filled, 53% on W, 39% on N, 7% on Si"], "r²SCAN+rVV10 with spin–orbit coupling": ["0.24 (×2): filled"]}, "charge_correction_eV": 4.58, "nearest_atoms": ["Zn 0.00 0.00 3.26", "N 0.00 0.00 1.21", "N 1.64 -0.95 3.65", "N 0.00 1.90 3.65", "N -1.64 -0.95 3.65", "Si -1.42 2.52 3.03", "Si 1.47 -2.49 3.03", "Si 2.89 -0.03 3.03", "Si 1.42 2.52 3.03", "Si -2.89 -0.03 3.03", "Si -1.47 -2.49 3.03"]}], "run_times": ["r²SCAN+rVV10 single point in our DFT code (112 atoms): 21 s on 4 vCPUs (AMD EPYC).", "r²SCAN+rVV10 rough relaxations of the search, up to eight in turn, in our DFT code, 14 runs (112 atoms): 113 to 1,208 s each on 4 vCPUs (AMD EPYC 9755).", "relaxations with a learned potential, and not DFT (112 atoms): 12 s on one shared H100.", "r²SCAN+rVV10 single point in our DFT code, 5 runs (252 atoms): 49 to 209 s each on 16 vCPUs (AMD EPYC, AMD EPYC 9755).", "r²SCAN+rVV10 relaxation in our DFT code, 6 runs (252 atoms): 153 to 852 s each on 16 vCPUs (AMD EPYC 9755, Intel Xeon Platinum 8488C).", "HSE06 single point in our DFT code (252 atoms): 15 s on one H200.", "HSE06 relaxation in our DFT code, 4 runs (252 atoms): 15 to 34 s each on one H100.", "HSE06 search for a lower electronic state in our DFT code, 3 runs (252 atoms): 55 to 75 s each on one H100.", "r²SCAN+rVV10 search for a lower electronic state in our DFT code, 3 runs (252 atoms): 463 to 678 s each on 16 vCPUs (AMD EPYC 9755, Intel Xeon 6975P-C).", "screened hybrid single point in our DFT code (252 atoms): 31 s on one H200.", "screened hybrid single point with a search for a lower electronic state in our DFT code, 3 runs (252 atoms): 55 to 138 s each on one H100.", "rev-vdW-DF2 single point in our DFT code (252 atoms): 57 s on 16 vCPUs (AMD EPYC).", "rev-vdW-DF2 relaxation with a search for a lower electronic state in our DFT code, 3 runs (252 atoms): 189 to 623 s each on 16 vCPUs (AMD EPYC 9755).", "r²SCAN+rVV10 spin–orbit single point in our DFT code (252 atoms): 18 s on one H200.", "r²SCAN+rVV10 spin–orbit single point with a search for a lower electronic state in our DFT code, 3 runs (252 atoms): 26 to 57 s each on one H100."]}